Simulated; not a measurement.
{"formula": "Ba3Mg2As4", "space_group": "C2/m", "property": "electronic permittivity and Born charges", "method": {"name": "HSE06 perturbation theory, with the ions held, on the structure from r²SCAN+rVV10", "program": "dft", "known_error": "In our tests of HSE06 on 19 crystals without moments, the electronic permittivity was typically 2% from the measured one, and at worst 35% too low."}, "notes": ["HSE06, or a U, can also open a gap in a crystal that is really a metal, and an insulator's response then doesn't apply to it.", "The indices and the reflectance, at normal incidence, hold well below the gap and above the vibrations, and the polarisability is by Clausius and Mossotti's relation. A single permittivity is a mean over directions, and the single index and the reflectance follow from the mean electronic permittivity. The principal indices are listed lowest first, and the birefringence is their spread.", "Tensors have x along a and y in the plane of a and b, and a Born tensor is that of the atom at its site's listed position, with a row for each direction of the field. An element's sites are numbered in the structure's order.", "The structure's stability wasn't tested in HSE06."], "caution": "Some of these results are doubtful; see the notes after them.", "structure": {"cell": {"a": 17.124, "b": 4.563, "c": 7.296, "beta": 112.28}, "sites": [["Ba", "2a", 0, 0, 0], ["Ba", "4i", 0.1403, 0, 0.5642], ["Mg", "4i", 0.3237, 0, 0.0252], ["As", "4i", 0.207, 0, 0.1822], ["As", "4i", 0.4873, 0, 0.3204]], "relaxed_in": "r²SCAN+rVV10", "starting_structure": "a calculated one, made by putting other elements into a structure from the Materials Project or the Crystallography Open Database and relaxing it with the learned potential PET-OMat"}, "values": {"electronic_permittivity": 8.63, "refractive_index": 2.94, "principal_refractive_indices": [2.9, 2.91, 3.004], "birefringence": 0.104, "reflectance_below_the_gap": 0.242, "electronic_polarisability_Å3_per_formula_unit": 45.2, "electronic_permittivity_tensor": [[8.47, 0, 0.06], [0, 8.41, 0], [0.06, 0, 9.01]], "born_charges_e": [{"site": "Ba1", "mean": 2.89, "tensor": [[2.97, 0, -0.44], [0, 2.55, 0], [-1.06, 0, 3.14]]}, {"site": "Ba2", "mean": 2.57, "tensor": [[2.65, 0, 0.09], [0, 2.57, 0], [0.2, 0, 2.49]]}, {"site": "Mg", "mean": 1.63, "tensor": [[1.6, 0, 0.19], [0, 1.9, 0], [0.57, 0, 1.4]]}, {"site": "As1", "mean": -3.17, "tensor": [[-3.42, 0, 0.03], [0, -3.24, 0], [-0.14, 0, -2.86]]}, {"site": "As2", "mean": -2.48, "tensor": [[-2.32, 0, -0.09], [0, -2.51, 0], [-0.11, 0, -2.6]]}]}, "ground_state": {"method": "r²SCAN+rVV10", "program": "dft", "energy_above_hull_meV_per_atom": 7, "magnetic_order": "none"}, "notes_on_the_results": {"notes": ["The crystal has no gap in r²SCAN+rVV10, and a separate run found one of 0.13 eV in HSE06.", "Where the gap without exact exchange is narrow or closed, as it is here, HSE06's electronic permittivity can be far off.", "The remaining notes are on the crystal's structure and ground state.", "The ground state's bands, in r²SCAN+rVV10, touch or overlap only slightly, and that functional can close a real gap."]}, "run_times": {"this_property": ["HSE06 single point (9 atoms, 36 k-points): 15 s on 16 vCPUs (AMD EPYC).", "HSE06 DFPT permittivity and Born charges with their ground state (9 atoms, 36 k-points, 432-point k-mesh for the field's response in a reduced basis, 672-point k-mesh for the sum of the electric susceptibility, 12-point k-mesh for the exact exchange in that response): 26 min on 32 vCPUs (AMD EPYC).", "Together these used 14 vCPU-hours."]}}